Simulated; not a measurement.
{"formula": "Fe2Ir", "space_group": "Cmcm", "property": "electric field gradients and quadrupole couplings", "method": {"name": "r²SCAN", "program": "dft", "known_error": "These runs use the DFT code's usual PAW data, as the ground state did."}, "notes": ["The gradients are for atoms at rest. Vzz is the tensor's principal value of largest size. A coupling is the size of eQVzz/h, for the isotope's tabulated quadrupole moment Q (Stone, IAEA, INDC(NDS)-0833, 2021). A site's number counts its element's sites in the structure's order.", "Spin–orbit coupling is left out, which can move the gradients at and beside Ir. In our tests it moved some heavy elements' by next to nothing, and Bi's in Bi₂Se₃ by over half.", "The gradients are those of the magnetic state, whose order, uneven filling of the orbitals or slight distortion can give a site a gradient or an asymmetry that the structure's symmetry forbids. Where it makes a site's atoms differ, the largest is given. An NQR line leaves out the hyperfine field of that order, which would split it.", "The remaining notes are on the crystal's structure and ground state.", "r²SCAN puts the magnetic metals Cr, Fe and Co too low in energy beside many of their compounds, so one that has been made can seem unstable, most of all where that element is among its competing phases.", "The magnetic orders were compared without spin–orbit coupling, which is strong on Ir, and can change which is lowest.", "r²SCAN can give a metal moments that are too large, or that the real one lacks, and can choose the wrong order."], "caution": "Some of these results are doubtful; see the notes after them.", "structure": {"cell": {"a": 2.935, "b": 12.647, "c": 4.215}, "sites": [["Fe", "4c", 0, 0.0874, 0.25], ["Fe", "4c", 0, 0.7486, 0.25], ["Ir", "4c", 0, 0.4161, 0.25]], "relaxed_in": "r²SCAN", "starting_structure": "a calculated one from the Alexandria database"}, "values": {"sites": {"Fe1": {"Vzz_1e21_V_per_m2": 0.17, "asymmetry": 0.63}, "Fe2": {"Vzz_1e21_V_per_m2": 0.3, "asymmetry": 0.05}, "Ir": {"Vzz_1e21_V_per_m2": 1.58, "asymmetry": 0.45, "Vzz_axis": "along b", "isotope": "191Ir", "quadrupole_coupling_size_MHz": 31.2, "highest_NQR_line_MHz": 16.1}}}, "ground_state": {"method": "r²SCAN", "program": "dft", "energy_above_hull_meV_per_atom": 20, "magnetic_order": "ferromagnetic"}, "notes_on_the_results": {"notes": ["At Ir, a coarser mesh of k-points changes the gradient by 6%.", "By Löwdin's projections in the DFT code, Ir's d orbitals hold 8.14 electrons, and dxy + dx²−y² − (dxz + dyz)/2 − dz² is −0.02, with z along the axis of Vzz. These counts move charge from anions to cations, so they compare only between sites with like neighbours, and to about 0.03 electron. A positive imbalance makes Vzz more positive, but uneven p orbitals, which aren't counted, often outweigh it.", "The gradient at Ir is less sure than the known error says.", "At Fe1 and Fe2, a coarser mesh of k-points may change the gradient by up to a quarter, or by 0.04 × 10²¹ V/m² where it is small.", "The remaining notes are on the crystal's structure and ground state.", "The crystal's relaxation moved far from the starting structure."]}, "run_times": {"this_property": ["r²SCAN single point with electric field gradients (6 atoms, 5,390 k-points, spin-polarised): 47 s on 16 vCPUs (Intel Xeon).", "r²SCAN single point with electric field gradients on a coarser k-mesh as a check (6 atoms, 2,500 k-points, spin-polarised): 70 s on 4 vCPUs (Intel Xeon).", "r²SCAN single point (6 atoms, 1,120 k-points, spin-polarised): 65 s on 4 vCPUs (AMD EPYC).", "Together these used 22 vCPU-minutes."]}}